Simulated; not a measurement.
{"reaction": "Sb(NEt2)3 + H2O → Sb(NEt2)2(OH) + HNEt2", "what": "Exchange of NEt2 in tris(diethylamido)antimony with H2O, in the gas", "ligands": {"NEt2": "diethylamido", "OH": "hydroxo"}, "about": "Each species is calculated as one uncharged molecule in vacuum, in its lowest form found, whatever its form in a real solid, liquid or vapour. Molecules are chosen to fill series, and some have never been made.", "series": ["Exchange of NEt2 in M(NEt2)3 with H2O, in the gas", "Exchange of X in SbX3 with H2O, in the gas"], "method": {"program": "The DFT code, in Gaussian basis sets, with all electrons and scalar relativity (X2C).", "structures": "Shapes, conformers and spins were searched with the learned potential OrbMol-v2. The lowest few of each spin were then relaxed in PBE0-D3(BJ), which also gave the harmonic vibrations. That used x2c-TZVPPall on C and H, and the energies' basis on other atoms.", "energies": "Single points on those structures, each with a search for lower electronic states, in x2c-TZVPPall (quadruple zeta from K on) with added diffuse functions, and with no counterpoise correction. Open shells are unrestricted, and so is a singlet where that lowers it. Each species has the spin that is lowest in ωB97M-V, which is the main method. ωB97M(2) is a double hybrid.", "CCSD(T)": "On restricted Hartree–Fock orbitals, in x2c-TZVPPall, plus MP2's change on going to x2c-QZVPPall with added diffuse functions. Hf to Hg instead have cc-pwCVTZ-PP and cc-pwCVQZ-PP, with core potentials. The valence is correlated, with any shells just under it, and the rest is frozen. It isn't extrapolated to a complete basis.", "thermal_terms": "An ideal gas at 1 bar, of rigid rotors with PBE0-D3(BJ)'s unscaled harmonic vibrations. The entropy of modes under about 100 cm⁻¹ is damped by Grimme's formula. Only one conformer counts, so entropies and free energies of floppy molecules are rough. All the methods share these terms, and the spin–orbit shift.", "charges_and_bond_orders": "Intrinsic charges and spin populations come from the DFT code's own form of intrinsic atomic orbitals, and bond orders are Wiberg–Mayer indices in similar orbitals.", "spin_orbit_coupling": "Its shift is that of self-consistent two-component PBE0, in a triple-zeta basis with spin–orbit core potentials on heavy atoms. A light degenerate radical has its first-order lowering instead, and a free F, Cl or Br atom has its hydride's shift plus that lowering (an atom's from the DFT code's built-in PBE atom)."}, "check_against_measurements": "This reaction counts as unchecked, as the check had too few cases like it. On 30 measured exchange enthalpies (nearly all the mean, per ligand, of replacing all of a centre's halides, methyls or hydrides with HF or water), ωB97M-V is off by a mean of 5 kJ/mol (11%), and passes the marks that were set beforehand.", "check_of_the_search": "Of 139 random reactions that were searched again, with 2.5 times the effort and other random starts, 0 of 263 species and 2 of 32 saddles came out over 4 kJ/mol lower. The largest fall in a barrier was 41 kJ/mol (13%). The reaction enthalpies moved by a mean of 0.1 kJ/mol (0.04%). That leaves out 1 whose repeat hadn't ended.", "products_less_reactants": {"enthalpy_at_298_K_kJ_per_mol": {"ωB97M-V": -29.1, "PBE0-D3(BJ)": -26.5, "r²SCAN-D4": -35.8, "ωB97M(2)": -28.5, "CCSD(T)": -23.4}, "agreement": "The 5 values agree on its sign. They span 12 kJ/mol, or 43% of ωB97M-V's.", "its_parts_kJ_per_mol": {"ωB97M-V electronic energy": -31.4, "spin–orbit shift": 0.1, "PBE0-D3(BJ) zero-point energy": 6.7, "heating to 298 K": -4.5}, "PBE0-D3(BJ)_entropy_at_298_K_J_per_mol_K": 41, "ωB97M-V_Gibbs_energy_at_1_bar_kJ_per_mol": {"298 K": -41, "500 K": -52, "700 K": -62}, "D3(BJ)_dispersion's_part_of_PBE0's_value_kJ_per_mol": 24.0}, "barrier": {"path": "One step, in the reactant's spin, in which one molecule of the co-reactant binds to the centre, and passes a hydrogen to the leaving ligand's donor atom. No other mechanism was searched, and one may be faster. Any complex of the two reactants isn't calculated here. Where a Lewis acid meets a base such as NH3 or H2O, the barrier from their complex can be higher by 100 kJ/mol or more.", "search": "It's the lowest found in 48 tries with the learned potential OrbMol-v2, refined in PBE0-D3(BJ). Only the potential's own saddle, which lies close by, was followed downhill to both sides.", "check_against_measurements": "This kind of step is unchecked, as the check had no such case. A check on 9 measured activation energies (of β-hydride elimination from alkyls of B, Al and Ga, and of the decay of SiH4, Si2H6 and GeH4) missed its marks, as only 5 gave a saddle in PBE0. With ωB97M-V added for such saddles, 9 of the same cases give one, and ωB97M-V is off by a mean of 10 kJ/mol (6.3%), and most on Si2H6, whose saddle lies under its products. Its changes between like molecules are 83% off, and too few are clear for a verdict.", "from_the_separate_reactants_to_the_saddle_without_tunnelling": {"enthalpy_at_298_K_kJ_per_mol": {"ωB97M-V": 19.2, "PBE0-D3(BJ)": 12.3, "r²SCAN-D4": 2.6, "ωB97M(2)": 20.5}, "agreement": "The 4 values leave its sign open, as at least one is within 4 kJ/mol of zero. They span 18 kJ/mol, or 94% of ωB97M-V's.", "its_parts_kJ_per_mol": {"ωB97M-V electronic energy": 24.3, "spin–orbit shift": 0.1, "PBE0-D3(BJ) zero-point energy": 0.8, "heating to 298 K": -6.0}, "PBE0-D3(BJ)_entropy_at_298_K_J_per_mol_K": -169, "ωB97M-V_Gibbs_energy_at_1_bar_kJ_per_mol": {"298 K": 70, "500 K": 102, "700 K": 134}, "D3(BJ)_dispersion's_part_of_PBE0's_value_kJ_per_mol": -15.7}, "saddle_in_PBE0-D3(BJ)": {"imaginary_wavenumber_cm⁻¹": 887, "breaking": [{"bond": "O–H", "length_Å": 1.277, "order": 0.36}, {"bond": "Sb–N", "length_Å": 2.21, "order": 0.57}], "forming": [{"bond": "N–H", "length_Å": 1.213, "order": 0.5}, {"bond": "Sb–O", "length_Å": 2.52, "order": 0.22}], "moving_hydrogen's_intrinsic_charge_e": 0.31, "centre's_intrinsic_charge_e": 1.13, "atoms_Å": "Sb 0.000 0.000 0.000; C 1.480 2.404 -1.954; C 2.429 1.555 -1.134; N 1.974 0.178 -0.978; C 3.049 -0.714 -0.540; C 3.864 -1.233 -1.711; H 1.343 1.987 -2.953; H 0.496 2.485 -1.487; H 1.878 3.415 -2.057; H 3.409 1.543 -1.622; H 2.576 2.003 -0.144; H 3.690 -0.180 0.170; H 2.604 -1.548 0.006; H 3.228 -1.796 -2.396; H 4.330 -0.421 -2.273; H 4.659 -1.892 -1.359; C -1.029 -3.435 -0.776; C 0.348 -3.001 -0.298; N 0.363 -1.895 0.650; C -0.168 -2.231 1.962; C 0.777 -3.094 2.783; H -0.944 -4.291 -1.449; H -1.503 -2.623 -1.329; H -1.679 -3.728 0.050; H 0.861 -3.851 0.167; H 0.936 -2.722 -1.172; H -1.139 -2.740 1.885; H -0.354 -1.301 2.503; H 1.740 -2.598 2.916; H 0.960 -4.061 2.312; H 0.351 -3.287 3.771; C 0.803 3.331 2.017; C -0.031 2.065 2.163; N 0.626 0.844 1.756; C 1.827 0.479 2.470; C 1.655 0.372 3.978; H 1.714 3.285 2.618; H 1.095 3.488 0.977; H 0.236 4.204 2.347; H -0.941 2.173 1.562; H -0.378 1.989 3.203; H 2.650 1.182 2.264; H 2.154 -0.488 2.085; H 0.855 -0.325 4.233; H 2.579 0.012 4.436; H 1.419 1.336 4.432; O 0.300 -0.867 -2.347; H 1.343 -0.273 -1.910; H -0.218 -0.369 -2.979"}}, "rates": {"method": "Transition-state theory for this one path, with no tunnelling or recrossing, for a free precursor molecule in 100 Pa of the co-reactant. It's capped where the step or its reverse would outrun the collisions of hard spheres 5 Å across. Where the two bind by over about 90 kJ/mol, most of the precursor can be held as their complex, and reacts more slowly than this. It's the forward rate alone, in the high-pressure limit, so a small molecule at a reactor's pressure can be far slower, and a surface far faster. The rates aren't checked against measurements, and an error of 10 kJ/mol changes one 8-fold at 300 °C. The methods share their entropies, whose error can be tenfold too, and isn't in the spread.", "200 °C": {"log10_of_the_rate_per_s": {"ωB97M-V": -0.8, "PBE0-D3(BJ)": -0.1, "r²SCAN-D4": 1.0, "ωB97M(2)": -1.0}, "spread_across_methods_in_powers_of_ten": 2.0, "in_ωB97M-V": {"set_by": "the saddle", "ΔH_kJ_per_mol": 19, "log10_of_the_prefactor_of_exp(−ΔH/RT)_per_s": 1.3}}, "300 °C": {"log10_of_the_rate_per_s": {"ωB97M-V": -0.3, "PBE0-D3(BJ)": 0.3, "r²SCAN-D4": 1.2, "ωB97M(2)": -0.4}, "spread_across_methods_in_powers_of_ten": 1.6, "in_ωB97M-V": {"set_by": "the saddle", "ΔH_kJ_per_mol": 20, "log10_of_the_prefactor_of_exp(−ΔH/RT)_per_s": 1.5}}, "400 °C": {"log10_of_the_rate_per_s": {"ωB97M-V": 0.1, "PBE0-D3(BJ)": 0.6, "r²SCAN-D4": 1.4, "ωB97M(2)": 0.0}, "spread_across_methods_in_powers_of_ten": 1.4, "in_ωB97M-V": {"set_by": "the saddle", "ΔH_kJ_per_mol": 21, "log10_of_the_prefactor_of_exp(−ΔH/RT)_per_s": 1.7}}}, "species": [{"species": "Sb(NEt2)3", "name": "tris(diethylamido)antimony", "formula": "C12H30N3Sb", "spin": "singlet", "starts_relaxed": {"by the learned potential": 52, "by DFT, until clearly higher": 2}, "in_PBE0-D3(BJ)": {"bonds_to_the_centre": [{"ligand": "NEt2", "count": 1, "distances_Å": {"Sb–N": 2.041}, "bond_order": 0.8, "relaxed_force_constant_N_per_m": 249, "ligand's_intrinsic_charge_e": -0.36}, {"ligand": "NEt2", "count": 1, "distances_Å": {"Sb–N": 2.028}, "bond_order": 0.84, "relaxed_force_constant_N_per_m": 259, "ligand's_intrinsic_charge_e": -0.36}, {"ligand": "NEt2", "count": 1, "distances_Å": {"Sb–N": 2.017}, "bond_order": 0.84, "relaxed_force_constant_N_per_m": 286, "ligand's_intrinsic_charge_e": -0.36}], "angles_degrees": {"N–Sb–N": [92, 93, 106]}, "centre's_charge_e": {"intrinsic": 1.09, "Bader": 1.61}, "dipole_moment_D": 0.22, "highest_filled_level_eV": -5.71, "orbital_gap_eV": 5.48, "zero_point_energy_kJ_per_mol": 1093.8, "entropy_at_298_K_J_per_mol_K": 663, "strongest_harmonic_infrared_bands_[cm⁻¹,km/mol]": [[1038, 212], [2973, 130], [3045, 199], [3119, 220], [3126, 150]], "atoms_Å": "Sb 0.000 0.000 0.000; C 3.561 1.702 1.700; C 2.441 1.600 0.677; N 1.963 0.241 0.503; C 2.901 -0.680 -0.112; C 3.368 -0.317 -1.516; H 3.244 1.286 2.658; H 4.457 1.166 1.379; H 3.841 2.746 1.852; H 1.598 2.206 1.016; H 2.780 2.049 -0.269; H 3.776 -0.790 0.540; H 2.425 -1.664 -0.139; H 2.520 -0.230 -2.200; H 3.911 0.629 -1.535; H 4.037 -1.088 -1.905; C -2.331 -2.674 1.250; C -1.146 -2.705 0.294; N -0.007 -1.905 0.695; C 0.663 -2.305 1.914; C 1.297 -3.685 1.830; H -3.154 -3.280 0.864; H -2.691 -1.651 1.385; H -2.066 -3.067 2.234; H -0.832 -3.745 0.139; H -1.476 -2.351 -0.689; H -0.013 -2.278 2.781; H 1.444 -1.567 2.112; H 1.982 -3.746 0.982; H 0.551 -4.474 1.719; H 1.861 -3.895 2.742; C -1.093 0.438 3.863; C -0.136 1.075 2.866; N -0.645 1.162 1.517; C -1.798 2.006 1.299; C -1.526 3.490 1.497; H -2.003 1.028 3.988; H -1.384 -0.561 3.533; H -0.621 0.352 4.843; H 0.792 0.499 2.832; H 0.149 2.072 3.231; H -2.638 1.706 1.943; H -2.147 1.847 0.273; H -0.731 3.827 0.829; H -2.424 4.076 1.289; H -1.221 3.710 2.522"}}, {"species": "H2O", "name": "water", "formula": "H2O", "smiles": "O", "spin": "singlet"}, {"species": "Sb(NEt2)2(OH)", "name": "bis(diethylamido)(hydroxo)antimony", "formula": "C8H21N2OSb", "spin": "singlet", "starts_relaxed": {"by the learned potential": 64, "by DFT, until clearly higher": 2}, "in_PBE0-D3(BJ)": {"bonds_to_the_centre": [{"ligand": "NEt2", "count": 1, "distances_Å": {"Sb–N": 2.01}, "bond_order": 0.88, "relaxed_force_constant_N_per_m": 279, "ligand's_intrinsic_charge_e": -0.35}, {"ligand": "NEt2", "count": 1, "distances_Å": {"Sb–N": 2.039}, "bond_order": 0.81, "relaxed_force_constant_N_per_m": 247, "ligand's_intrinsic_charge_e": -0.36}, {"ligand": "OH", "count": 1, "distances_Å": {"Sb–O": 1.971}, "bond_order": 0.73, "relaxed_force_constant_N_per_m": 292, "ligand's_intrinsic_charge_e": -0.51}], "angles_degrees": {"N–Sb–N": [93], "N–Sb–O": [91, 103]}, "centre's_charge_e": {"intrinsic": 1.21, "Bader": 1.7}, "dipole_moment_D": 1.86, "highest_filled_level_eV": -5.91, "orbital_gap_eV": 5.44, "zero_point_energy_kJ_per_mol": 764.7, "entropy_at_298_K_J_per_mol_K": 560, "strongest_harmonic_infrared_bands_[cm⁻¹,km/mol]": [[344, 102], [1040, 140], [2982, 129], [3047, 117], [3125, 183]], "atoms_Å": "Sb 0.000 0.000 0.000; C 2.251 2.915 -0.967; C 1.002 2.299 -1.580; N 0.950 0.850 -1.555; C 2.012 0.149 -2.248; C 2.056 0.441 -3.739; H 2.374 2.592 0.070; H 3.152 2.630 -1.514; H 2.187 4.005 -0.983; H 0.122 2.675 -1.046; H 0.890 2.654 -2.611; H 2.995 0.374 -1.810; H 1.846 -0.921 -2.102; H 1.094 0.222 -4.207; H 2.300 1.485 -3.944; H 2.819 -0.174 -4.220; C -2.475 -1.639 -2.236; C -0.954 -1.692 -2.286; N -0.278 -1.754 -1.003; C -0.596 -2.910 -0.180; C -0.054 -4.208 -0.755; H -2.886 -1.556 -3.244; H -2.818 -0.773 -1.662; H -2.903 -2.533 -1.779; H -0.644 -2.550 -2.895; H -0.584 -0.807 -2.807; H -1.678 -3.018 -0.014; H -0.150 -2.754 0.806; H 1.025 -4.140 -0.905; H -0.512 -4.451 -1.715; H -0.257 -5.038 -0.075; O 1.477 -0.776 1.050; H 1.989 -1.380 0.506"}}, {"species": "HNEt2", "name": "diethylamine", "formula": "C4H11N", "smiles": "CCNCC", "spin": "singlet"}], "run_times": ["search over shapes, conformers and spins, with the learned potential OrbMol-v2, 4 runs (3 to 46 atoms): 13 to 1,111 s each on 4 vCPUs (AMD EPYC).", "PBE0-D3(BJ) relaxations and vibrations, in the DFT code, 2 runs (33 to 46 atoms): 446 to 776 s each on 16 vCPUs (AMD EPYC).", "single points in four functionals, with PBE0's charges and bond orders, in the DFT code, 2 runs (33 to 46 atoms): 232 to 361 s each on 16 vCPUs (AMD EPYC).", "PBE0-D3(BJ) relaxations and vibrations, in the DFT code, 2 runs (3 to 16 atoms): 7 to 40 s each on 4 vCPUs (AMD EPYC).", "single points in four functionals, with PBE0's charges and bond orders, in the DFT code, 2 runs (3 to 16 atoms): 13 to 66 s each on 4 vCPUs (AMD EPYC).", "PBE0 single points without and with spin–orbit coupling, in the DFT code, 3 runs (33 to 49 atoms): 31 to 46 s each on 16 vCPUs (AMD EPYC).", "CCSD(T) in a triple-zeta basis, and MP2 in a quadruple-zeta one, in the DFT code, 2 runs (33 to 46 atoms): 59 to 233 s each on one H200.", "PBE0 single points without and with spin–orbit coupling, in the DFT code, 2 runs (3 to 16 atoms): 3 to 6 s each on 4 vCPUs (AMD EPYC).", "CCSD(T) in a triple-zeta basis, and MP2 in a quadruple-zeta one, in the DFT code (3 atoms): 3 s on 4 vCPUs (AMD EPYC).", "CCSD(T) in a triple-zeta basis, and MP2 in a quadruple-zeta one, in the DFT code (16 atoms): 30 s on 16 vCPUs (AMD EPYC).", "search for the saddle point, with the learned potential OrbMol-v2 (49 atoms): 2,778 s on 4 vCPUs (AMD EPYC).", "PBE0-D3(BJ) saddle search and vibrations, in the DFT code (49 atoms): 396 s on 32 vCPUs (AMD EPYC).", "single points in four functionals, with PBE0's charges and bond orders, in the DFT code (49 atoms): 277 s on 32 vCPUs (AMD EPYC)."]}